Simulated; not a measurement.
{"material": "amorphous SiO₂/largely crystalline HfO₂ with an oxide layer of 50% Ac and 50% P", "family": "dipole layers between amorphous silica and largely crystalline hafnia", "design": {"dopant": "P", "codopant": "Ac", "share": 50}, "added_cations_1e14_per_cm2": {"Ac": 3.63, "P": 3.63}, "method": "Learned potentials made this structure. NEP89 quenched the two films, and PET-MAD relaxed them, and then, with every mass set to 25 u, melted the middle of the stack at 5000 K, held it at 3200 K for 4.5 ps, cooled it to 1400 K in 9 ps and then to 100 K, and relaxed it. r²SCAN at 500 eV (PAW, Γ point, dipole correction) then relaxed it for up to 12 steps, towards 0.12 eV/Å. Atoms tagged 0 stayed where the potentials put them, and those tagged 2 moved as one body. The undoped stacks' and crystalline oxides' values were calculated beforehand in the DFT code, with the same PAW files. A threshold shift is the vacuum step of a blank, which is the same stack with a layer of HfO₂, less this stack's. In trials with P alone, no chain of bonds joined the silica to the hafnia in 3 of 16 cells. The shift of such a cell is that of two separate faces with the oxide between them, and not of a bonded gate stack.", "check_against_measurements": "This method missed its check: for six elements, differences between mean shifts were 0.32 V off, where 0.25 was allowed and predicting no change gives 0.44. That supports a large change's direction, and not its size. The other quantities are unchecked. No measured shift was compared for Ac. No measured shift was compared for P.", "limits": "There is no silicon channel, gate metal or fixed charge, and the layer was put at the interface by hand. The potentials have no explicit long-range electrostatics. PET-MAD's energies favour large dipoles more than r²SCAN's do, so it probably exaggerates differences between layers. The slab's free faces can set its gap. The melt's height is fixed by an assumed volume for each oxide, which the added thickness mostly repeats.", "note": "This is one small glass. Its step scatters from glass to glass by 0.6 to 1.2 V, depending on the layer, so only the mean of many is a prediction. A state's shares are as the DFT code divides it among the atoms, and another division would give other shares.", "zero_of_the_shifts": "The blank only adds HfO₂ to HfO₂, which should shift nothing, yet its vacuum step lies 0.26 ± 0.05 V from that of the stack with no layer, for an unknown cause. So the zero of these shifts is unsure by about that much, and those from the blank were mostly more negative than the measured ones.", "threshold_shift_of_all_cells_V": {"mean": -0.328, "standard_error": 0.091, "cells": 127, "mean_from_the_stack_with_no_layer": -0.067}, "r2SCAN": {"vacuum_step_hafnia_less_silica_eV": -1.316, "slab_gap_eV": 4.269, "highest_filled_state_shares": {"Si": 0.0, "O": 0.95, "Hf": 0.05, "Ac": 0.0, "P": 0.0}, "lowest_empty_state_shares": {"Si": 0.0, "O": 0.38, "Hf": 0.62, "Ac": 0.0, "P": 0.0}, "threshold_shift_V": -0.705, "largest_force_left_eV_per_angstrom": 0.107, "dopants": {"Ac": {"effective_coordination_number": 5.1, "oxygen_bond_angstrom": 2.489, "share_of_its_oxygens_on_Si": 0.53, "share_of_its_oxygens_on_Hf": 0.21}, "P": {"effective_coordination_number": 3.95, "oxygen_bond_angstrom": 1.536, "share_of_its_oxygens_on_Si": 0.0, "share_of_its_oxygens_on_Hf": 0.56}}, "Si_O_Si_bridges": 43, "oxygens_on_one_Si": 10, "O_O_bonds": 0}, "structure_from_the_learned_potentials": {"cell_angstrom": [10.5, 10.5, 30.0], "elements": "Si O O Si O O Si O O O O O O O O O O O Si Si O Si O O O O Si Si O O Si O O Si Si O Si O Si Si O O O O Si Si O O O O O O O Si Si O O O Si Si Si O O Si O O O Si O O O Si O Hf Hf O Hf O O O Hf O O Hf O O O O O O Hf Hf Hf O O O O Hf O Hf Hf O O Hf Hf O O Hf O Hf Hf O Hf O Hf O Hf O O O O O Hf O O Hf O O O Hf O O O O O O O O O O O Hf O Hf O O O O Ac Ac O P O Ac O O P O P O O O O O O O P Ac", "tags": "110110010111001001101111011001000100010100000111100100100011011010001010111222122112212221121211222211121221122221121111221122121121211221221112111111111111111111111111", "positions_angstrom": [[4.185, 9.699, 11.453], [3.251, 6.657, 9.765], [6.627, 9.704, 5.343], [0.468, 2.275, 9.507], [6.914, 7.805, 14.332], [6.718, 4.893, 7.537], [4.509, 2.993, 8.25], [5.882, 2.936, 9.113], [7.6, 8.615, 7.634], [1.131, 9.722, 10.442], [5.467, 6.062, 10.888], [6.858, 9.728, 10.065], [5.556, 5.339, 5.199], [1.045, 4.351, 5.86], [4.116, 9.864, 9.845], [8.348, 3.036, 8.2], [1.243, 9.675, 5.474], [7.551, 4.632, 10.174], [3.997, 6.638, 11.19], [0.204, 8.68, 6.25], [3.382, 5.684, 12.34], [7.094, 10.216, 11.618], [2.966, 0.06, 12.108], [4.03, 8.133, 11.798], [4.457, 6.346, 7.319], [7.827, 1.072, 11.918], [4.081, 5.263, 13.756], [7.862, 9.688, 6.419], [9.864, 2.401, 6.163], [8.942, 5.895, 15.632], [4.021, 10.445, 8.359], [7.293, 3.114, 5.752], [2.915, 6.08, 5.226], [10.096, 6.032, 14.509], [3.371, 5.82, 8.382], [4.822, 3.277, 6.67], [7.117, 3.914, 8.78], [10.34, 0.865, 8.902], [1.555, 5.878, 6.116], [7.048, 6.063, 10.744], [3.652, 4.265, 8.799], [3.831, 10.454, 5.239], [1.917, 5.953, 7.697], [3.85, 1.557, 8.449], [6.113, 4.17, 6.198], [1.59, 0.521, 11.358], [7.493, 7.17, 9.698], [0.958, 6.523, 15.303], [5.542, 10.226, 12.177], [1.891, 1.73, 6.092], [5.171, 9.845, 7.378], [9.52, 7.406, 13.665], [8.015, 0.734, 6.908], [0.844, 2.901, 6.596], [7.93, 7.58, 13.161], [9.223, 9.119, 5.742], [2.683, 10.059, 7.524], [0.941, 3.118, 8.21], [0.06, 9.788, 9.202], [7.784, 8.676, 9.242], [2.395, 0.167, 6.037], [5.355, 4.301, 13.644], [8.013, 9.017, 12.36], [8.362, 2.306, 6.729], [1.795, 1.78, 10.372], [4.749, 7.971, 5.32], [0.517, 7.113, 5.858], [4.431, 6.442, 5.705], [9.245, 9.075, 9.788], [0.293, 8.938, 7.857], [10.036, 3.042, 10.529], [5.069, 9.499, 5.778], [10.249, 3.672, 16.521], [6.271, 1.992, 20.693], [1.184, 3.149, 17.655], [3.676, 9.054, 22.981], [4.793, 7.306, 23.27], [6.158, 0.303, 24.742], [7.604, 7.944, 19.744], [3.674, 5.56, 22.982], [4.791, 0.305, 23.267], [0.12, 1.858, 18.873], [3.826, 0.139, 15.528], [7.457, 9.048, 24.371], [3.676, 2.057, 22.98], [2.098, 0.112, 20.596], [8.926, 5.552, 22.982], [6.202, 2.049, 22.784], [8.601, 0.299, 24.793], [2.75, 4.431, 17.492], [9.271, 5.187, 17.406], [2.208, 9.053, 24.375], [3.768, 7.187, 19.396], [3.352, 3.807, 24.794], [3.53, 7.229, 17.376], [2.532, 2.504, 19.472], [8.601, 3.797, 24.792], [4.791, 3.808, 23.268], [8.606, 7.301, 24.799], [7.453, 2.048, 24.368], [3.717, 0.382, 19.44], [5.326, 3.987, 17.329], [10.099, 0.437, 21.078], [2.206, 2.055, 24.37], [6.146, 8.999, 20.679], [0.91, 3.805, 24.744], [8.928, 9.048, 22.981], [0.62, 9.067, 20.66], [8.258, 1.348, 17.25], [10.045, 7.3, 23.273], [10.041, 3.8, 23.268], [0.957, 9.044, 22.791], [7.456, 5.55, 24.371], [7.987, 2.559, 19.972], [8.788, 0.982, 19.137], [3.357, 7.307, 24.801], [0.999, 1.941, 20.724], [10.3, 7.259, 21.135], [7.338, 2.795, 15.349], [1.962, 7.86, 19.855], [6.204, 9.047, 22.787], [6.164, 7.301, 24.744], [0.916, 5.611, 20.562], [5.005, 1.895, 19.004], [6.16, 3.804, 24.742], [2.205, 5.556, 24.374], [2.873, 5.376, 20.078], [0.952, 2.049, 22.786], [9.368, 7.087, 18.186], [2.698, 5.948, 16.077], [6.204, 5.55, 22.786], [9.618, 9.355, 19.121], [0.954, 5.549, 22.788], [0.216, 3.795, 21.128], [7.247, 0.141, 20.145], [3.352, 0.306, 24.792], [8.925, 2.048, 22.978], [4.856, 7.483, 21.104], [0.914, 7.3, 24.749], [0.91, 0.305, 24.743], [4.94, 0.289, 21.15], [4.073, 3.853, 19.216], [4.975, 3.572, 20.999], [10.042, 0.299, 23.269], [8.976, 1.01, 14.86], [1.348, 10.102, 15.699], [7.777, 8.959, 17.447], [3.07, 4.387, 14.746], [9.091, 2.984, 12.58], [10.238, 9.775, 14.012], [2.714, 10.379, 17.761], [8.548, 8.304, 18.566], [4.124, 6.611, 14.741], [4.883, 2.603, 15.23], [0.367, 4.913, 18.726], [7.518, 4.73, 18.245], [2.524, 0.336, 16.302], [5.292, 5.651, 19.022], [7.794, 1.397, 15.773], [4.76, 9.125, 19.11], [0.486, 0.852, 12.499], [2.268, 1.876, 16.375], [6.589, 0.456, 15.591], [7.716, 6.292, 12.197], [10.218, 4.826, 13.507], [6.272, 6.345, 16.8], [6.147, 5.23, 17.774], [5.593, 8.548, 16.014]]}, "structure_after_r2SCAN": {"cell_angstrom": [10.5, 10.5, 30.0], "elements": "Si O O Si O O Si O O O O O O O O O O O Si Si O Si O O O O Si Si O O Si O O Si Si O Si O Si Si O O O O Si Si O O O O O O O Si Si O O O Si Si Si O O Si O O O Si O O O Si O Hf Hf O Hf O O O Hf O O Hf O O O O O O Hf Hf Hf O O O O Hf O Hf Hf O O Hf Hf O O Hf O Hf Hf O Hf O Hf O Hf O O O O O Hf O O Hf O O O Hf O O O O O O O O O O O Hf O Hf O O O O Ac Ac O P O Ac O O P O P O O O O O O O P Ac", "tags": "110110010111001001101111011001000100010100000111100100100011011010001010111222122112212221121211222211121221122221121111221122121121211221221112111111111111111111111111", "positions_angstrom": [[4.118, 9.682, 11.435], [3.25, 6.677, 9.742], [6.627, 9.704, 5.343], [0.446, 2.272, 9.492], [6.379, 7.374, 14.224], [6.718, 4.893, 7.537], [4.509, 2.993, 8.25], [5.886, 2.924, 9.096], [7.6, 8.615, 7.634], [1.077, 9.771, 10.496], [5.448, 6.137, 10.891], [6.824, 9.64, 10.064], [5.556, 5.339, 5.199], [1.045, 4.351, 5.86], [4.077, 9.822, 9.825], [8.348, 3.036, 8.2], [1.243, 9.675, 5.474], [7.506, 4.588, 10.183], [3.942, 6.622, 11.197], [0.204, 8.68, 6.25], [3.276, 5.588, 12.23], [7.025, 10.02, 11.65], [2.958, 0.121, 12.084], [3.92, 8.126, 11.818], [4.457, 6.346, 7.319], [8.012, 0.684, 12.061], [3.774, 4.949, 13.665], [7.862, 9.688, 6.419], [9.864, 2.401, 6.163], [8.494, 5.417, 15.534], [4.021, 10.445, 8.359], [7.293, 3.114, 5.752], [2.915, 6.08, 5.226], [9.745, 5.835, 14.598], [3.371, 5.82, 8.382], [4.822, 3.277, 6.67], [7.117, 3.914, 8.78], [10.334, 0.858, 8.87], [1.555, 5.878, 6.116], [7.027, 6.02, 10.76], [3.652, 4.265, 8.799], [3.831, 10.454, 5.239], [1.917, 5.953, 7.697], [3.85, 1.557, 8.449], [6.113, 4.17, 6.198], [1.573, 0.604, 11.37], [7.559, 7.108, 9.721], [0.533, 6.156, 15.543], [5.476, 10.248, 12.123], [1.891, 1.73, 6.092], [5.171, 9.845, 7.378], [9.138, 7.275, 13.94], [8.015, 0.734, 6.908], [0.844, 2.901, 6.596], [7.607, 7.298, 13.278], [9.223, 9.119, 5.742], [2.683, 10.059, 7.524], [0.941, 3.118, 8.21], [0.052, 9.793, 9.211], [7.788, 8.622, 9.246], [2.395, 0.167, 6.037], [5.037, 3.985, 13.538], [7.692, 8.683, 12.379], [8.362, 2.306, 6.729], [1.794, 1.802, 10.32], [4.749, 7.971, 5.32], [0.517, 7.113, 5.858], [4.431, 6.442, 5.705], [9.239, 9.068, 9.798], [0.293, 8.938, 7.857], [9.973, 3.026, 10.476], [5.069, 9.499, 5.778], [9.658, 3.096, 16.366], [5.62, 1.382, 20.584], [0.557, 2.534, 17.513], [3.029, 8.439, 22.871], [4.147, 6.691, 23.159], [5.512, -0.312, 24.632], [6.964, 7.328, 19.725], [3.028, 4.945, 22.871], [4.144, -0.31, 23.157], [-0.514, 1.27, 18.776], [3.408, -0.3, 15.513], [6.81, 8.434, 24.26], [3.029, 1.442, 22.869], [1.464, -0.523, 20.454], [8.28, 4.937, 22.871], [5.556, 1.434, 22.673], [7.954, -0.316, 24.682], [2.125, 3.818, 17.371], [8.637, 4.573, 17.268], [1.562, 8.438, 24.264], [3.147, 6.533, 19.328], [2.705, 3.192, 24.683], [3.048, 6.608, 17.345], [1.917, 1.87, 19.35], [7.954, 3.182, 24.681], [4.144, 3.193, 23.157], [7.959, 6.686, 24.688], [6.807, 1.433, 24.258], [3.068, -0.22, 19.289], [4.685, 3.432, 17.156], [9.477, -0.173, 20.981], [1.559, 1.44, 24.259], [5.484, 8.406, 20.574], [0.263, 3.19, 24.633], [8.281, 8.434, 22.87], [-0.001, 8.431, 20.546], [7.602, 0.763, 17.252], [9.398, 6.686, 23.163], [9.394, 3.185, 23.158], [0.31, 8.429, 22.68], [6.81, 4.935, 24.26], [7.375, 1.932, 19.958], [8.163, 0.366, 19.089], [2.711, 6.692, 24.69], [0.382, 1.332, 20.597], [9.657, 6.642, 21.042], [6.893, 2.315, 15.366], [1.312, 7.175, 19.763], [5.558, 8.432, 22.676], [5.517, 6.686, 24.633], [0.274, 5.002, 20.412], [4.393, 1.28, 18.882], [5.513, 3.189, 24.631], [1.559, 4.941, 24.263], [2.231, 4.722, 19.955], [0.306, 1.434, 22.675], [8.702, 6.43, 18.175], [2.263, 5.37, 16.001], [5.557, 4.936, 22.675], [8.992, 8.714, 19.067], [0.307, 4.934, 22.677], [-0.397, 3.181, 21.025], [6.598, -0.468, 20.073], [2.705, -0.308, 24.682], [8.279, 1.433, 22.867], [4.22, 6.866, 21.023], [0.268, 6.685, 24.638], [0.264, -0.31, 24.633], [4.272, -0.304, 21.046], [3.456, 3.222, 19.057], [4.315, 2.95, 20.888], [9.395, -0.316, 23.158], [8.616, 0.531, 14.986], [0.979, 9.518, 15.347], [7.139, 8.355, 17.448], [2.68, 3.992, 14.492], [9.02, 2.948, 12.535], [9.876, 9.7, 13.555], [2.087, 9.813, 17.592], [7.907, 7.664, 18.538], [3.694, 6.207, 14.742], [4.477, 2.078, 14.909], [-0.29, 4.274, 18.613], [6.907, 4.017, 18.126], [2.007, -0.198, 16.12], [4.707, 5.004, 18.941], [7.322, 0.887, 15.726], [4.113, 8.52, 19.025], [0.509, 1.016, 12.501], [1.637, 1.315, 16.209], [6.141, -0.029, 15.385], [7.678, 6.054, 12.229], [10.076, 4.791, 13.46], [5.786, 5.76, 16.761], [5.563, 4.61, 17.674], [5.046, 8.055, 15.992]]}, "run_times": ["melt and quench of 2 cells with the learned potential PET-MAD, 64 runs (168 atoms): 2,144 to 7,727 s each on 4 vCPUs (AMD EPYC, Intel Xeon).", "r²SCAN relaxation, 127 runs (168 atoms): 392 to 2,006 s each on 16 vCPUs (AMD EPYC, Intel Xeon).", "HSE06 single point, 4 runs (168 atoms): 931 to 1,715 s each on 16 vCPUs (AMD EPYC, Intel Xeon)."]}